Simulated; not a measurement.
{"formula": "LaIr4In6", "space_group": "I-42m", "property": "electric field gradients and quadrupole couplings", "method": {"name": "r²SCAN", "program": "dft", "known_error": "These runs use's own PAW data, which differ from the ground state's."}, "notes": ["The gradients are for atoms at rest. Vzz is the tensor's principal value of largest size. A coupling is the size of eQVzz/h, for the isotope's tabulated quadrupole moment Q (Stone, IAEA, INDC(NDS)-0833, 2021). A site's number counts its element's sites in the structure's order.", "Spin–orbit coupling is left out, which can move the gradients at and beside Ir and In. In our tests it moved some heavy elements' by next to nothing, and Bi's in Bi₂Se₃ by over half.", "At La, In1 and In2, a coarser mesh of k-points may change the gradient by up to a quarter, or by 0.04 × 10²¹ V/m² where it is small."], "caution": "Some of these results are doubtful; see the notes after them.", "structure": {"cell": {"a": 6.955, "c": 9.971}, "sites": [["La", "2a", 0, 0, 0], ["Ir", "8i", 0.1758, 0.1758, 0.4259], ["In", "4c", 0, 0.5, 0], ["In", "8i", 0.178, 0.178, 0.7057]], "relaxed_in": "r²SCAN", "starting_structure": "a calculated one from the Alexandria database"}, "values": {"sites": {"La": {"Vzz_1e21_V_per_m2": 15.2, "asymmetry": 0.0, "isotope": "139La", "quadrupole_coupling_size_MHz": 75.8, "highest_NQR_line_MHz": 16.2}, "Ir": {"Vzz_1e21_V_per_m2": 20.1, "asymmetry": 0.18, "Vzz_axis": "at 87° to its shortest bond (to In)", "isotope": "191Ir", "quadrupole_coupling_size_MHz": 397, "highest_NQR_line_MHz": 199}, "In1": {"Vzz_1e21_V_per_m2": -21.3, "asymmetry": 0.96, "isotope": "115In", "quadrupole_coupling_size_MHz": 397, "highest_NQR_line_MHz": 61.0}, "In2": {"Vzz_1e21_V_per_m2": -25.3, "asymmetry": 0.12, "isotope": "115In", "quadrupole_coupling_size_MHz": 473, "highest_NQR_line_MHz": 78.7}}}, "ground_state": {"method": "r²SCAN", "program": "dft", "energy_above_hull_meV_per_atom": 34, "magnetic_order": "none"}, "notes_on_the_results": {"notes": ["By Löwdin's projections in the DFT code, Ir's d orbitals hold 8.21 electrons, and dxy + dx²−y² − (dxz + dyz)/2 − dz² is −0.05, with z along the axis of Vzz. These counts move charge from anions to cations, so they compare only between sites with like neighbours, and to about 0.03 electron. A positive imbalance makes Vzz more positive, but uneven p orbitals, which aren't counted, often outweigh it.", "The gradient at Ir is less sure than the known error says.", "Where the asymmetry is near 1, Vzz's sign and axis say little."]}, "run_times": {"this_property": ["r²SCAN single point with electric field gradients (11 atoms, 9×9×9 k-mesh): 82 s on 4 vCPUs (Intel Xeon).", "r²SCAN single point with electric field gradients on a coarser k-mesh as a check (11 atoms, 7×7×7 k-mesh): 2.1 min on 4 vCPUs (Intel Xeon).", "r²SCAN single point (11 atoms, 7×7×7 k-mesh): 40 s on 4 vCPUs (AMD EPYC).", "Together these used 16 vCPU-minutes."]}}